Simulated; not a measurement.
{"formula": "LaYZn2Ga2", "space_group": "P3m1", "property": "orbital make-up of the electronic states", "method": {"name": "r²SCAN, with Löwdin's projections of the states", "program": "our DFT code", "known_error": "In our tests on 61 crystals, our DFT code and VASP agreed within 0.05 eV on a centre and 1 point on a share nine times in ten, but another choice of orbitals often changes a share by 10 to 60% of itself, and typically moves a centre by 0.1 eV, or by 0.3 for an early metal's d and 0.7 for a metal's p."}, "notes": ["Our DFT code projects the states on free atoms' orbitals, made orthogonal by Löwdin's method, and our own script averages over energy, so counts and shares are approximate.", "A shell's centre is the mean energy of the middle 80% of its filled states, over all its element's atoms, and its marks are the means around their 10% and 90% points. Its count includes its share of the bonds, so a formally empty shell has one too.", "In our tests against measurement (in arXiv:1505.05245 and arXiv:2007.11150), r²SCAN put the d states of Zn and Cd 1.6 to 3.2 eV too high.", "Energies are from the Fermi level, and states are counted down to −12 eV, or −17 for La 5d, Y 4d, Zn 3d, Ga 4s and Ga 4p. A shell may have gaps between its marks, so its centre is a mean and needn't be a level. Weight in a distant band can pull a mark far out, and the centre too.", "Densities of states are of both spins, and are converged to about 5%, except beside narrow peaks and in dips. Those at the Fermi level are averaged over about 0.1 eV, so beside a steep edge they take in its tail.", "The rest of the states lies in shells that aren't named, such as most elements' outer s, or in no orbital, as between the atoms. Most metals' empty p shells aren't projected on, so their neighbours' counts and shares take in part of that weight.", "The d shells of La and Y are wide enough to take in part of the neighbours' states, so their weight in the filled states and at the Fermi level can be too high.", "The f shell of La is empty in the free atom, so its count is mixed in from other states, and its weight in the filled states and at the Fermi level depends much on the projection."], "structure": {"cell": {"a": 4.44, "c": 7.58}, "sites": [["La", "1a", 0, 0, 0], ["Y", "1a", 0, 0, 0.4978], ["Zn", "1b", "1/3", "2/3", 0.3015], ["Zn", "1c", "2/3", "1/3", 0.75], ["Ga", "1b", "1/3", "2/3", 0.7019], ["Ga", "1c", "2/3", "1/3", 0.2377]], "relaxed_in": "r²SCAN", "starting_structure": "a calculated one from the Open Quantum Materials Database"}, "values": {"filled_shells": {"La 5d": {"electrons_per_atom": 2.4, "centre_eV": -2.01, "lower_mark_eV": -6.3, "upper_mark_eV": -0.5}, "La 4f": {"electrons_per_atom": 0.1, "centre_eV": -1.51, "lower_mark_eV": -4.9, "upper_mark_eV": -0.5}, "Y 4d": {"electrons_per_atom": 2.2, "centre_eV": -2.43, "lower_mark_eV": -6.6, "upper_mark_eV": -0.6}, "Zn 3d": {"electrons_per_atom": 9.9, "centre_eV": -7.46, "lower_mark_eV": -7.7, "upper_mark_eV": -7.2}, "Ga 4s": {"electrons_per_atom": 1.3, "centre_eV": -6.45, "lower_mark_eV": -8.2, "upper_mark_eV": -3.2}, "Ga 4p": {"electrons_per_atom": 2.8, "centre_eV": -1.99, "lower_mark_eV": -5.3, "upper_mark_eV": -0.7}}, "states_at_the_fermi_level_per_eV_per_atom": 0.15, "mean_states_per_eV_per_atom_in_ranges_from_the_fermi_level": {"−1.5 to 0 eV": 0.6, "−0.3 to 0 eV": 0.14, "0 to 0.3 eV": 0.3, "0 to 1.5 eV": 0.47}, "shares_at_the_fermi_level_percent": {"Y 4d": 30, "La 5d": 29, "Ga 4p": 26, "La 4f": 2, "Zn 3d": 1, "Ga 4s": 1, "the rest": 11}, "states_at_the_fermi_level_per_eV_per_atom_of_its_element": {"La 5d": 0.26, "La 4f": 0.02, "Y 4d": 0.27, "Zn 3d": 0.007, "Ga 4s": 0.003, "Ga 4p": 0.11}}, "ground_state": {"method": "r²SCAN", "program": "our DFT code", "energy_above_hull_meV_per_atom": 0, "magnetic_order": "none"}, "notes_on_the_results": {"notes": ["Within 1.5 eV of the Fermi level the density of states, per eV and atom and averaged over about 0.1 eV, is highest (1.29) at −1.05 eV. It stays above half of that from −1.23 to −0.53 eV. Within 1.5 eV of the Fermi level it is lowest (0.12) at −0.10 eV."]}, "run_times": {"this_property": ["Our DFT code, r²SCAN single point with density of states (6 atoms, 405 k-points, 2,601-point k-mesh for the density of states): 21 s on 16 vCPUs (AMD EPYC)."]}}